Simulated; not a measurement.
{"formula": "Co3Pt", "space_group": "Cmmm", "property": "orbital make-up of the electronic states", "method": {"name": "r²SCAN, with Löwdin's projections of the states", "program": "our DFT code", "known_error": "In our tests on 61 crystals, our DFT code and VASP agreed within 0.05 eV on a centre and 1 point on a share nine times in ten, but another choice of orbitals often changes a share by 10 to 60% of itself, and typically moves a centre by 0.1 eV, or by 0.3 for an early metal's d and 0.7 for a metal's p."}, "notes": ["Our DFT code projects the states on free atoms' orbitals, made orthogonal by Löwdin's method, and our own script averages over energy, so counts and shares are approximate.", "A shell's centre is the mean energy of the middle 80% of its filled states, over all its element's atoms, and its marks are the means around their 10% and 90% points. Its count includes its share of the bonds, so a formally empty shell has one too.", "Energies are from the Fermi level, and states are counted down to −12 eV. A shell may have gaps between its marks, so its centre is a mean and needn't be a level. Weight in a distant band can pull a mark far out, and the centre too.", "Densities of states are of both spins, and are converged to about 5%, except beside narrow peaks and in dips. Those at the Fermi level are averaged over about 0.1 eV, so beside a steep edge they take in its tail.", "The rest of the states lies in shells that aren't named, such as most elements' outer s, or in no orbital, as between the atoms. Most metals' empty p shells aren't projected on, so their neighbours' counts and shares take in part of that weight.", "These states are calculated without spin–orbit coupling, which would split Pt 5d.", "The remaining notes are on the crystal's structure and ground state.", "r²SCAN puts the magnetic metals Cr, Fe and Co too low in energy beside many of their compounds, so one that has been made can seem unstable, most of all where that element is among its competing phases.", "r²SCAN can give a metal moments that are too large, or that the real one lacks, and can choose the wrong order."], "caution": "The crystal's structure or ground state is in some doubt; see the notes after the results.", "structure": {"cell": {"a": 5.221, "b": 7.1, "c": 2.646}, "sites": [["Co", "2a", 0, 0, 0], ["Co", "4f", 0.25, 0.25, 0.5], ["Pt", "2b", 0.5, 0, 0]], "relaxed_in": "r²SCAN", "starting_structure": "a calculated one from the Alexandria database"}, "values": {"filled_shells": {"Co 3d": {"electrons_per_atom": 7.7, "centre_eV": -2.88, "lower_mark_eV": -5.2, "upper_mark_eV": -0.9}, "Pt 5d": {"electrons_per_atom": 9.0, "centre_eV": -4.33, "lower_mark_eV": -6.5, "upper_mark_eV": -1.5}}, "states_at_the_fermi_level_per_eV_per_atom": 0.72, "mean_states_per_eV_per_atom_in_ranges_from_the_fermi_level": {"−1.5 to 0 eV": 0.96, "−0.3 to 0 eV": 0.8, "0 to 0.3 eV": 0.94, "0 to 1.5 eV": 1.11}, "shares_at_the_fermi_level_percent": {"Co 3d": 77, "Pt 5d": 10, "the rest": 12}, "states_at_the_fermi_level_per_eV_per_atom_of_its_element": {"Co 3d": 0.74, "Pt 5d": 0.3}}, "ground_state": {"method": "r²SCAN", "program": "our DFT code", "energy_above_hull_meV_per_atom": 96, "magnetic_order": "ferromagnetic"}, "notes_on_the_results": {"notes": ["Within 1.5 eV of the Fermi level the density of states, per eV and atom and averaged over about 0.1 eV, is highest (1.72) at the lower end of that range. Within 1.5 eV of the Fermi level it is lowest (0.49) at the upper end of that range.", "The remaining notes are on the crystal's structure and ground state.", "The crystal lies 96 meV per atom above another structure of this formula, one from the Materials Project in space group P6_3/mmc."]}, "run_times": {"this_property": ["Our DFT code, r²SCAN single point with density of states (4 atoms, 1,053 k-points, 6,400-point k-mesh for the density of states, spin-polarised): 17 s on 16 vCPUs (AMD EPYC)."]}}